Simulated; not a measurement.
{"formula": "V4Fe2Si5", "space_group": "Ibam", "property": "lattice thermal conductivity", "of": {"temperature_K": 600}, "method": {"name": "the phonons' Boltzmann equation with three-phonon, four-phonon and isotope scattering but none by electrons or spins, and wave-like tunnelling between branches, on forces from r²SCAN", "program": "The DFT code, phono3py 4.13 and FourPhonon 1.3, with our own scripts for the force constants", "known_error": "In our test on six metals, against the lattice's part in published calculations that have the electrons' scattering, three came within 15% and three were about 2 to 4 times too high, and four carbides and nitrides that we checked for their high values were 4 to 9 times too high."}, "notes": ["The crystal is taken as perfectly ordered, and any mixing of its elements on one kind of site, as in a solid solution, would usually lower the conductivity, and greatly if their masses differ widely.", "The conductivity is a mean over directions, for the perfect lattice as it is at 0 K, whether or not that survives to this temperature.", "The force constants were fitted to the forces in 64 randomly displaced supercells, without the long-range forces of Born charges, which need a gap.", "The forces are those of its ferromagnetic order at 0 K. Heat that the spins carry is left out, and so is their scattering of phonons.", "In r²SCAN the crystal has no gap, or one of under 0.1 eV. Heat that electrons carry, which is most of a good metal's, is left out, and so is their scattering of phonons. In our test, InAs, InSb and black phosphorus, whose calculated gaps are under 0.1 eV, came within 13% of their measured conductivities. Cu, TiC and θ-TaN came within 15% of the lattice's part in published calculations that have that scattering, but W was 4 times as high. Al was about 2 to 3.5 times as high as published even without it.", "The strongest bonds set the cubic forces' share, which says little of a loosely held atom.", "The carriers' medians are weighted by the heat that each mode carries, and that of the free path needn't be the product of the other two. These medians follow whichever modes still carry the heat, so more scattering can raise them.", "Branches are counted from the lowest at each wavevector.", "The phonons' mesh has 270 wavevectors, and a listed mode's share of the heat is that of all its equivalent wavevectors together. The modes nearest Γ also stand for the longer waves that the mesh misses, so their shares, and those of the lowest frequencies, depend on the mesh.", "Tunnelling between branches is in the conductivity, and is left out of the shares of the heat and of the medians. Tunnelling isn't calculated again for any figure in grains, with one isotope or without four-phonon scattering.", "The grains' walls are taken to scatter every phonon.", "The heat capacity and the diffusivity too are the vibrations' alone.", "The supercells' electrons are smeared by 0.2 eV, which weakens any anomaly that comes from the Fermi surface.", "Wavevectors q are in the reciprocal axes of the conventional cell.", "The remaining notes are on the crystal's structure and ground state.", "r²SCAN puts the magnetic metals Cr, Fe and Co too low in energy beside many of their compounds, so one that has been made can seem unstable, most of all where that element is among its competing phases.", "r²SCAN can give a metal moments that are too large, or that the real one lacks, and can choose the wrong order."], "caution": "The crystal's structure or ground state is in some doubt; see the notes after the results.", "values": {"conductivity_W_per_m_K": 4.8, "conductivity_by_axis_W_per_m_K": {"a": 4.0, "b": 4.3, "c": 6.0}, "isotopically_pure_conductivity_W_per_m_K": 4.8, "conductivity_in_100_nm_grains_W_per_m_K": 3.8, "lattice_thermal_diffusivity_mm2_per_s": 1.5, "isochoric_heat_capacity_MJ_per_m3_K": 3.22, "heat_carriers": {"median_free_path_nm": 20, "median_speed_km_per_s": 4.2, "median_lifetime_ps": 4.7, "percent_of_heat_capacity_that_carries_half_the_heat": 0.65}, "frequency_below_which_heat_is_carried_cm-1": {"50%": 89, "90%": 255}, "percent_of_heat_by_frequency_cm-1": {"0 to 100": 56, "100 to 150": 20, "150 to 200": 7, "200 to 250": 5, "250 to 300": 4, "300 to 350": 2, "350 to 400": 2, "over 400": 4}, "percent_of_heat_by_branch": {"1": 19, "2": 25, "3": 25, "4": 5, "5": 3, "6": 1, "7 to 66": 23}, "modes_that_carry_the_most_heat": [{"branch": 3, "at": "q = (0, 1/3, 0)", "equivalent_wavevectors": 2, "frequency_cm-1": 59, "speed_km_per_s": 8.0, "lifetime_ps": 19, "percent_of_heat": 5.1}, {"branch": 3, "at": "q = (0, 1/3, 1/9)", "equivalent_wavevectors": 4, "frequency_cm-1": 80, "speed_km_per_s": 7.2, "lifetime_ps": 9.9, "percent_of_heat": 4.0}, {"branch": 3, "at": "q = (0, 0, 1/9)", "equivalent_wavevectors": 2, "frequency_cm-1": 64, "speed_km_per_s": 8.0, "lifetime_ps": 9.3, "percent_of_heat": 2.8}, {"branch": 3, "at": "q = (1/5, 1/3, 0)", "equivalent_wavevectors": 4, "frequency_cm-1": 89, "speed_km_per_s": 7.0, "lifetime_ps": 6.3, "percent_of_heat": 2.7}, {"branch": 3, "at": "q = (1/5, 1/3, 1/9)", "equivalent_wavevectors": 8, "frequency_cm-1": 101, "speed_km_per_s": 6.1, "lifetime_ps": 4.7, "percent_of_heat": 2.6}, {"branch": 3, "at": "q = (1/5, 0, 0)", "equivalent_wavevectors": 2, "frequency_cm-1": 69, "speed_km_per_s": 7.0, "lifetime_ps": 8.3, "percent_of_heat": 2.3}, {"branch": 2, "at": "q = (1/5, 1/3, 1/9)", "equivalent_wavevectors": 8, "frequency_cm-1": 70, "speed_km_per_s": 4.9, "lifetime_ps": 6.0, "percent_of_heat": 2.2}, {"branch": 2, "at": "q = (0, 1/3, 1/9)", "equivalent_wavevectors": 4, "frequency_cm-1": 56, "speed_km_per_s": 5.2, "lifetime_ps": 9.6, "percent_of_heat": 2.0}], "heat_capacity_weighted_anharmonic_linewidth_percent_of_frequency": 1.9, "cubic_forces_at_classical_thermal_displacements_percent_of_harmonic": 19, "four_phonon_percent_of_heat_carrying_phonons_scattering": 6, "tunnelling_percent_of_conductivity": 11}, "structure": {"cell": {"a": 7.473, "b": 15.376, "c": 4.724}, "sites": [["V", "8j", 0.1103, 0.1401, 0], ["V", "8j", 0.2473, 0.4371, 0], ["Fe", "8g", 0, 0.306, 0.25], ["Si", "4a", 0, 0, 0.25], ["Si", "8j", 0.0833, 0.5681, 0], ["Si", "8j", 0.2056, 0.7843, 0]], "relaxed_in": "r²SCAN", "starting_structure": "a calculated one from the Alexandria database"}, "ground_state": {"method": "r²SCAN", "program": "dft", "energy_above_hull_meV_per_atom": 20, "magnetic_order": "ferromagnetic", "kind_of_order_is_decided_in_this_method": false}, "notes_on_the_results": {"notes": ["The conductivity would be 6% higher without four-phonon scattering, and unchanged in the relaxation-time approximation.", "Our own correction for the longest sound waves, which phono3py's mesh samples poorly, gives 14% of the conductivity.", "A separate calculation of its harmonic spectrum, by frozen waves, found no imaginary mode at its own wavevectors.", "The remaining notes are on the crystal's structure and ground state.", "The magnetic order is undecided, since the lowest states are too close to rank with confidence."]}, "run_times": {"this_property": ["Drawing of randomly displaced supercells: 2 s on 4 vCPUs (AMD EPYC).", "r²SCAN single point, 68 runs (spin-polarised): from 3.6 min (66 atoms, 18 k-points) to 2.0 h (110 atoms, 40 k-points) on 16 vCPUs, summing to 22 h.", "phono3py and FourPhonon, phonon Boltzmann transport with three-phonon scattering and randomly sampled four-phonon processes, after a fit of force constants to given forces (22 atoms, 270 three-phonon q-points): 3.6 min on 16 vCPUs (AMD EPYC).", "Together these used 358 vCPU-hours."]}}